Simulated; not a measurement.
{"material": "amorphous SiO₂/largely crystalline HfO₂ with an oxide layer of 75% Ho and 25% Nb", "family": "dipole layers between amorphous silica and largely crystalline hafnia", "design": {"dopant": "Nb", "codopant": "Ho", "share": 75}, "added_cations_1e14_per_cm2": {"Ho": 5.44, "Nb": 1.81}, "method": "Learned potentials made this structure. NEP89 quenched the two films, and PET-MAD relaxed them, and then, with every mass set to 25 u, melted the middle of the stack at 5000 K, held it at 3200 K for 4.5 ps, cooled it to 1400 K in 9 ps and then to 100 K, and relaxed it. r²SCAN in our DFT code at 500 eV (PAW, Γ point, dipole correction) then relaxed it for up to 12 steps, towards 0.12 eV/Å. Atoms tagged 0 stayed where the potentials put them, and those tagged 2 moved as one body. The undoped stacks' and crystalline oxides' values were calculated beforehand in our DFT code, with the same PAW files. A threshold shift is the vacuum step of a blank, which is the same stack with a layer of HfO₂, less this stack's. The learned potential is poor for open 4f shells, so it melted Y in place of Ho, and only the DFT relaxation tells the two apart. There Ho is trivalent, with its 4f electrons held in the core, so their levels are left out of the gap.", "check_against_measurements": "This method missed its check: for six elements, differences between mean shifts were 0.32 V off, where 0.25 was allowed and predicting no change gives 0.44. That supports a large change's direction, and not its size. The other quantities are unchecked. No measured shift was compared for Ho. No measured shift was compared for Nb.", "limits": "There is no silicon channel, gate metal or fixed charge, and the layer was put at the interface by hand. The potentials have no explicit long-range electrostatics. PET-MAD's energies favour large dipoles more than r²SCAN's do, so it probably exaggerates differences between layers. The slab's free faces can set its gap. The melt's height is fixed by an assumed volume for each oxide, which the added thickness mostly repeats.", "note": "This is one small glass. Its step scatters from glass to glass by 0.6 to 1.2 V, depending on the layer, so only the mean of many is a prediction. A state's shares are as our DFT code divides it among the atoms, and another division would give other shares.", "caution": "Some of these results are doubtful; see the notes after them.", "zero_of_the_shifts": "The blank only adds HfO₂ to HfO₂, which should shift nothing, yet its vacuum step lies 0.26 ± 0.05 V from that of the stack with no layer, for an unknown cause. So the zero of these shifts is unsure by about that much, and those from the blank were mostly more negative than the measured ones.", "threshold_shift_of_all_cells_V": {"mean": -0.393, "standard_error": 0.077, "cells": 127, "mean_from_the_stack_with_no_layer": -0.137}, "r2SCAN": {"vacuum_step_hafnia_less_silica_eV": -1.454, "slab_gap_eV": 3.479, "highest_filled_state_shares": {"O": 0.93, "Si": 0.0, "Hf": 0.05, "Ho": 0.01, "Nb": 0.0}, "lowest_empty_state_shares": {"O": 0.37, "Si": 0.01, "Hf": 0.03, "Ho": 0.03, "Nb": 0.57}, "threshold_shift_V": -0.066, "largest_force_left_eV_per_angstrom": 0.052, "dopants": {"Ho": {"effective_coordination_number": 5.43, "oxygen_bond_angstrom": 2.259, "share_of_its_oxygens_on_Si": 0.23, "share_of_its_oxygens_on_Hf": 0.65}, "Nb": {"effective_coordination_number": 4.24, "oxygen_bond_angstrom": 1.885, "share_of_its_oxygens_on_Si": 0.11, "share_of_its_oxygens_on_Hf": 0.56}}, "Si_O_Si_bridges": 44, "oxygens_on_one_Si": 8, "O_O_bonds": 0}, "structure_from_the_learned_potentials": {"cell_angstrom": [10.5, 10.5, 30.0], "elements": "O Si O Si O O O Si O O Si Si O O Si Si O Si O Si O O O O O O Si O O Si Si O Si O O O O O O O O O Si O Si Si Si Si O O O O O O O O Si Si O O O O Si Si O O Si O O O O Si O O Hf O Hf O O O O O O O Hf Hf O Hf O O O O O O O O O O O Hf O Hf O O O Hf Hf O Hf O Hf O O O O Hf O O O O O Hf Hf Hf O Hf O Hf O O O O O Hf Hf O Hf Hf Hf O Hf O Hf O Ho O O Ho O O O O O O Ho O Ho Ho O O Nb O O Ho O Nb", "tags": "1001101011100111000101100011100111001000000110010111100010001011001111101211211111111112221221112222222121112221222121212221111122212112222111221111111111111111111111", "positions_angstrom": [[5.576, 1.449, 12.769], [8.084, 5.656, 6.884], [2.458, 1.23, 8.08], [9.908, 3.048, 14.032], [4.079, 6.15, 10.226], [4.621, 7.228, 5.789], [2.494, 2.982, 10.118], [8.967, 0.831, 7.468], [4.002, 6.544, 12.832], [6.093, 7.973, 10.774], [2.961, 3.387, 11.59], [7.81, 8.662, 7.086], [7.625, 8.585, 8.719], [8.531, 7.163, 10.658], [3.084, 6.242, 11.512], [6.617, 9.218, 9.837], [8.011, 5.58, 8.512], [2.859, 3.557, 6.051], [8.404, 7.239, 6.557], [7.297, 7.312, 11.675], [5.014, 1.647, 7.527], [8.833, 2.328, 15.022], [9.13, 4.313, 13.332], [6.356, 9.006, 6.454], [0.539, 3.223, 8.249], [4.599, 8.04, 8.252], [5.782, 2.474, 11.584], [8.967, 4.656, 10.726], [7.098, 5.827, 12.288], [5.016, 5.669, 6.203], [3.93, 6.607, 8.679], [7.329, 10.223, 10.901], [1.248, 7.393, 9.524], [2.332, 4.839, 11.877], [9.648, 1.973, 6.52], [4.716, 5.544, 7.781], [1.066, 0.825, 10.692], [10.43, 6.488, 9.236], [6.643, 5.344, 6.119], [5.637, 10.237, 9.042], [2.336, 6.854, 8.436], [2.965, 3.714, 7.662], [6.07, 1.26, 8.674], [7.142, 3.254, 12.128], [1.328, 9.757, 14.586], [10.417, 3.417, 6.73], [4.815, 8.59, 6.723], [1.15, 1.145, 12.274], [9.85, 0.458, 8.763], [9.73, 9.697, 11.26], [8.339, 0.299, 13.387], [2.41, 2.2, 12.587], [1.877, 7.224, 11.035], [3.967, 4.629, 5.456], [7.546, 1.38, 8.026], [0.984, 8.976, 9.328], [8.338, 9.838, 12.132], [3.644, 0.997, 6.938], [3.87, 9.921, 6.508], [9.304, 4.615, 6.499], [4.559, 3.568, 11.666], [1.226, 3.705, 5.747], [9.005, 5.947, 9.733], [8.121, 4.545, 12.104], [8.76, 9.914, 6.68], [3.258, 1.998, 5.691], [0.112, 10.202, 9.981], [1.022, 0.703, 15.344], [5.954, 2.156, 10.009], [7.808, 8.391, 12.754], [0.694, 3.525, 14.845], [2.073, 2.758, 8.615], [3.777, 0.854, 15.328], [3.226, 9.134, 22.722], [6.517, 1.316, 20.423], [8.403, 7.684, 20.76], [1.474, 8.02, 23.008], [8.677, 8.946, 17.016], [1.456, 2.545, 20.998], [1.861, 6.317, 17.002], [3.084, 3.332, 19.284], [8.502, 2.286, 20.833], [9.864, 10.11, 19.663], [8.752, 6.152, 16.017], [3.282, 1.678, 20.323], [1.212, 9.053, 19.278], [5.076, 7.766, 20.876], [10.224, 0.107, 24.11], [8.473, 4.205, 24.536], [4.972, 4.204, 24.544], [6.933, 5.022, 18.418], [8.476, 1.399, 24.485], [1.476, 9.459, 24.534], [1.442, 9.029, 17.35], [5.077, 2.656, 20.883], [3.226, 8.019, 19.029], [10.223, 9.135, 22.721], [8.473, 9.457, 24.536], [4.974, 6.647, 24.487], [3.225, 5.354, 24.112], [10.221, 1.357, 22.526], [3.226, 0.104, 24.113], [1.471, 6.649, 24.479], [10.189, 7.662, 18.848], [1.47, 1.4, 24.483], [10.431, 1.435, 20.354], [10.139, 6.277, 20.34], [10.43, 8.936, 14.809], [6.724, 0.105, 24.113], [3.226, 3.885, 22.722], [8.472, 2.769, 23.01], [6.938, 10.154, 19.331], [6.72, 3.886, 22.723], [3.226, 1.358, 22.53], [4.974, 9.456, 24.54], [3.199, 6.499, 20.448], [6.719, 6.608, 22.531], [6.229, 4.837, 14.72], [6.722, 9.136, 22.72], [1.546, 5.457, 20.091], [10.224, 6.607, 22.526], [8.473, 8.02, 23.01], [6.722, 5.354, 24.114], [2.333, 2.384, 15.146], [1.409, 7.843, 20.918], [8.473, 3.742, 19.174], [5.507, 2.637, 16.361], [5.086, 9.147, 19.303], [1.477, 4.207, 24.536], [3.225, 6.608, 22.529], [4.977, 1.398, 24.489], [4.546, 1.207, 18.466], [8.475, 6.646, 24.48], [3.05, 7.932, 16.74], [6.635, 6.286, 20.288], [10.225, 3.883, 22.721], [4.974, 8.018, 23.012], [1.476, 2.769, 23.009], [10.225, 5.355, 24.11], [2.651, 3.1, 16.84], [8.421, 8.844, 18.958], [6.624, 7.638, 18.717], [4.973, 2.768, 23.013], [6.722, 1.36, 22.529], [6.693, 2.322, 14.438], [4.55, 6.584, 15.909], [3.536, 3.996, 14.419], [1.379, 4.223, 18.163], [10.39, 2.01, 12.828], [1.801, 0.36, 19.819], [8.339, 5.097, 20.686], [1.514, 10.266, 13.033], [6.718, 0.422, 15.768], [2.526, 8.735, 14.997], [6.887, 6.321, 16.632], [9.87, 5.138, 18.654], [9.001, 0.06, 15.429], [10.349, 7.378, 16.468], [4.769, 0.058, 20.668], [6.928, 2.457, 18.837], [4.549, 5.47, 14.366], [4.798, 5.417, 19.91], [10.161, 2.581, 18.762], [5.018, 3.526, 18.348], [4.678, 9.285, 17.269], [5.056, 0.753, 16.614]]}, "structure_after_r2SCAN": {"cell_angstrom": [10.5, 10.5, 30.0], "elements": "O Si O Si O O O Si O O Si Si O O Si Si O Si O Si O O O O O O Si O O Si Si O Si O O O O O O O O O Si O Si Si Si Si O O O O O O O O Si Si O O O O Si Si O O Si O O O O Si O O Hf O Hf O O O O O O O Hf Hf O Hf O O O O O O O O O O O Hf O Hf O O O Hf Hf O Hf O Hf O O O O Hf O O O O O Hf Hf Hf O Hf O Hf O O O O O Hf Hf O Hf Hf Hf O Hf O Hf O Ho O O Ho O O O O O O Ho O Ho Ho O O Nb O O Ho O Nb", "tags": "1001101011100111000101100011100111001000000110010111100010001011001111101211211111111112221221112222222121112221222121212221111122212112222111221111111111111111111111", "positions_angstrom": [[5.582, 1.452, 12.7], [8.084, 5.656, 6.884], [2.458, 1.23, 8.08], [9.965, 3.036, 14.056], [4.091, 6.148, 10.217], [4.621, 7.228, 5.789], [2.517, 2.99, 10.108], [8.967, 0.831, 7.468], [4.029, 6.572, 12.793], [6.112, 7.985, 10.784], [2.99, 3.42, 11.568], [7.81, 8.662, 7.086], [7.625, 8.585, 8.719], [8.545, 7.175, 10.65], [3.094, 6.262, 11.496], [6.622, 9.225, 9.834], [8.011, 5.58, 8.512], [2.859, 3.557, 6.051], [8.404, 7.239, 6.557], [7.327, 7.336, 11.676], [5.014, 1.647, 7.527], [8.903, 2.304, 15.044], [9.17, 4.281, 13.338], [6.356, 9.006, 6.454], [0.539, 3.223, 8.249], [4.599, 8.04, 8.252], [5.798, 2.507, 11.549], [8.986, 4.671, 10.741], [7.146, 5.857, 12.315], [5.016, 5.669, 6.203], [3.93, 6.607, 8.679], [7.347, 10.245, 10.871], [1.248, 7.394, 9.522], [2.335, 4.859, 11.847], [9.648, 1.973, 6.52], [4.716, 5.544, 7.781], [1.075, 0.858, 10.657], [10.43, 6.488, 9.236], [6.643, 5.344, 6.119], [5.637, 10.237, 9.042], [2.336, 6.854, 8.436], [2.965, 3.714, 7.662], [6.07, 1.26, 8.674], [7.16, 3.275, 12.108], [1.381, 9.752, 14.506], [10.417, 3.417, 6.73], [4.815, 8.59, 6.723], [1.191, 1.162, 12.239], [9.85, 0.458, 8.763], [9.752, 9.733, 11.265], [8.322, 0.379, 13.342], [2.447, 2.223, 12.56], [1.883, 7.241, 11.03], [3.967, 4.629, 5.456], [7.546, 1.38, 8.026], [0.984, 8.976, 9.328], [8.348, 9.885, 12.107], [3.644, 0.997, 6.938], [3.87, 9.921, 6.508], [9.304, 4.615, 6.499], [4.588, 3.612, 11.63], [1.226, 3.705, 5.747], [9.007, 5.949, 9.733], [8.151, 4.555, 12.125], [8.76, 9.914, 6.68], [3.258, 1.998, 5.691], [0.126, 10.215, 9.971], [1.087, 0.689, 15.282], [5.965, 2.188, 9.981], [7.839, 8.437, 12.734], [0.754, 3.5, 14.888], [2.073, 2.758, 8.615], [3.783, 0.775, 15.2], [3.205, 8.986, 22.53], [6.49, 1.222, 20.215], [8.39, 7.538, 20.574], [1.452, 7.872, 22.816], [8.773, 8.986, 16.897], [1.425, 2.431, 20.813], [1.821, 6.256, 16.835], [3.026, 3.239, 19.098], [8.482, 2.165, 20.63], [9.856, 9.969, 19.568], [8.734, 6.187, 15.898], [3.244, 1.586, 20.12], [1.194, 8.946, 19.123], [5.07, 7.622, 20.693], [10.203, -0.041, 23.918], [8.452, 4.057, 24.344], [4.951, 4.056, 24.352], [6.926, 4.903, 18.253], [8.454, 1.251, 24.293], [1.455, 9.311, 24.342], [1.441, 8.958, 17.204], [5.039, 2.535, 20.701], [3.222, 7.894, 18.85], [10.202, 8.986, 22.529], [8.451, 9.308, 24.344], [4.952, 6.499, 24.295], [3.204, 5.206, 23.92], [10.2, 1.209, 22.334], [3.205, -0.044, 23.921], [1.45, 6.5, 24.287], [10.181, 7.546, 18.656], [1.449, 1.252, 24.291], [10.418, 1.323, 20.156], [10.121, 6.147, 20.141], [10.458, 8.959, 14.678], [6.703, -0.043, 23.921], [3.205, 3.737, 22.53], [8.451, 2.621, 22.818], [6.933, 10.033, 19.191], [6.699, 3.738, 22.531], [3.204, 1.21, 22.338], [4.953, 9.307, 24.348], [3.185, 6.362, 20.255], [6.697, 6.46, 22.339], [6.284, 4.785, 14.655], [6.7, 8.988, 22.528], [1.533, 5.346, 19.859], [10.202, 6.459, 22.334], [8.451, 7.872, 22.818], [6.701, 5.206, 23.922], [2.445, 2.383, 15.038], [1.402, 7.708, 20.732], [8.461, 3.612, 18.978], [5.57, 2.528, 16.164], [5.096, 8.995, 19.141], [1.455, 4.058, 24.344], [3.204, 6.46, 22.337], [4.956, 1.25, 24.297], [4.533, 1.186, 18.257], [8.454, 6.498, 24.288], [3.048, 7.842, 16.606], [6.633, 6.14, 20.097], [10.204, 3.735, 22.529], [4.953, 7.87, 22.82], [1.454, 2.621, 22.817], [10.204, 5.206, 23.918], [2.883, 3.205, 16.665], [8.426, 8.744, 18.802], [6.649, 7.514, 18.526], [4.952, 2.619, 22.821], [6.701, 1.212, 22.337], [6.794, 2.196, 14.334], [4.56, 6.488, 15.824], [3.596, 3.969, 14.241], [1.367, 4.16, 17.938], [10.443, 2.01, 12.84], [1.772, 0.268, 19.601], [8.328, 4.953, 20.506], [1.584, 10.281, 12.964], [6.774, 0.321, 15.647], [2.55, 8.684, 14.881], [6.867, 6.202, 16.527], [9.854, 5.021, 18.47], [9.089, 0.058, 15.365], [10.352, 7.375, 16.302], [4.724, -0.057, 20.421], [6.894, 2.36, 18.641], [4.622, 5.43, 14.253], [4.779, 5.302, 19.688], [10.159, 2.461, 18.556], [4.94, 3.43, 18.111], [4.682, 9.205, 17.128], [5.094, 0.654, 16.454]]}, "notes_on_the_results": {"known_limit": "Where our DFT code holds a lanthanide's 4f shell in the core, it uses pslibrary's PAW files with an added f projector. That projector was set by agreement with VASP, so a repeat in VASP isn't wholly independent. "}, "run_times": ["melt and quench of 2 cells with the learned potential PET-MAD, 64 runs (166 atoms): 2,017 to 4,886 s each on 4 vCPUs (AMD EPYC, Intel Xeon).", "r²SCAN relaxation in our DFT code, 128 runs (166 atoms): 128 to 1,450 s each on 16 vCPUs (AMD EPYC, Intel Xeon).", "HSE06 single point in our DFT code, 4 runs (166 atoms): 413 to 630 s each on 16 vCPUs (AMD EPYC)."]}